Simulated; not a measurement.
{"formula": "MnCo3Ge2", "space_group": "P-3m1", "property": "relaxed structure and formation energy", "method": {"name": "r²SCAN", "program": "dft", "known_error": "On magnetic metals in our tests, it missed measured formation enthalpies by 0.08 eV per atom and volumes by 2% on average. Its competing phases and elements may have used one too. Put on one zero, their energies agreed within 0.13 meV per atom in nine of ten, but about one magnetic run in fifty ended in another state."}, "notes": ["A learned potential took the relaxation's first steps, and DFT finished it. No distortion of lower symmetry was looked for, except any that an order of spins or orbitals brings, so the crystal may be unstable against one.", "The hull is built from a list of measured and predicted phases of these elements, in the same method. Most of those were relaxed by a learned potential and then loosely by DFT, which in a few left the potential's cell as it was.", "In our tests the cohesive energies of 22 transition metals missed by 0.4 eV per atom on average, and a compound carries its elements' errors in proportion.", "The states at the Fermi level are averaged over about 0.1 eV.", "A label such as Co1 counts that element's sites, in the structure's order.", "The formation energy is relative to antiferromagnetic δ-Mn (lower in r²SCAN than its usual form), ferromagnetic fcc Co (lower in r²SCAN than its usual form) and diamond Ge.", "Our list of phases has no other structure of this formula, so none was compared.", "r²SCAN puts the magnetic metals Cr, Fe and Co too low in energy beside many of their compounds, so one that has been made can seem unstable, most of all where that element is among its competing phases. In our tests, the formation energies of CoSb, Co₂P, Zr₂Co, HfCo₂, FeGe, FeSi and Cr₃Si lay about 0.1 to 0.2 eV per atom above measured ones, but those of Pt's alloys with Cr or Fe (CrPt₃, FePt, FePt₃ and Fe₃Pt) lay about as far below.", "r²SCAN can give a metal moments that are too large, or that the real one lacks, and can choose the wrong order."], "values": {"formation_energy_eV_per_atom": -0.164, "energy_above_hull_meV_per_atom": 52, "cohesive_energy_eV_per_atom": 4.36, "band_gap_eV": 0.0, "states_at_fermi_level_per_eV_per_atom": 0.3, "unenhanced_sommerfeld_coefficient_mJ_per_K2_per_mol_of_atoms": 0.72, "density_g_per_cm3": 8.89, "volume_Å3_per_atom": 11.74, "magnetic_order": "ferromagnetic", "kind_of_order_is_decided_in_this_method": true, "net_moment_μB_per_formula_unit": 6.19, "dimensions_of_bonding": 3, "is_polar": false, "nearest_neighbours_Å": {"Co–Ge": 2.4, "Mn–Co": 2.47}, "neighbours": {"Mn": "8 Co (1 at 2.47, 6 at 2.48 and 1 at 2.56 Å) and 6 Ge (3 at 2.78 and 3 at 2.86 Å)", "Co1": "5 Ge (3 at 2.41, 1 at 2.48 and 1 at 2.54 Å), 3 Mn at 2.48 Å and 6 Co (3 at 2.87 and 3 at 2.90 Å)", "Co2": "7 Ge (3 at 2.46, 3 at 2.54 and 1 at 2.62 Å), 1 Mn at 2.56 Å and 6 Co (3 at 2.82 and 3 at 2.87 Å)", "Co3": "4 Ge (1 at 2.40 and 3 at 2.46 Å), 4 Mn (1 at 2.47 and 3 at 2.48 Å) and 6 Co (3 at 2.82 and 3 at 2.90 Å)", "Ge1": "8 Co (6 at 2.46 and 2 at 2.54 Å) and 6 Mn at 2.86 Å", "Ge2": "8 Co (6 at 2.46 and 2 at 2.48 Å) [cube]", "Ge3": "8 Co at 2.40 to 2.62 Å and 3 Mn at 2.78 Å"}, "shortest_distances_of_other_pairs_Å": {"Ge–Ge": 2.95}, "lowest_mixture_of_other_formulas": [{"formula": "Co2MnGe", "space_group": "Fm-3m", "share_of_atoms": 0.667, "formation_energy_eV_per_atom": -0.272, "structure_is_from": "the Materials Project"}, {"formula": "CoGe", "space_group": "Pnma", "share_of_atoms": 0.333, "formation_energy_eV_per_atom": -0.104, "structure_is_by_analogy": true}], "energy_above_that_mixture_meV_per_atom": 52}, "structure": {"cell": {"a": 4.023, "c": 10.052}, "sites": [["Mn", "2d", "1/3", "2/3", 0.1664], ["Co", "2c", 0, 0, 0.2531], ["Co", "2d", "1/3", "2/3", 0.4207], ["Co", "2d", "1/3", "2/3", 0.9203], ["Ge", "1a", 0, 0, 0], ["Ge", "1b", 0, 0, 0.5], ["Ge", "2d", "1/3", "2/3", 0.6815]], "relaxed_in": "r²SCAN", "before_relaxation": {"source": "a calculated one from the Alexandria database", "space_group": "P-3m1", "cell": {"a": 4.061, "c": 10.106}, "sites": [["Mn", "2d", "1/3", "2/3", 0.1674], ["Co", "2c", 0, 0, 0.2525], ["Co", "2d", "1/3", "2/3", 0.4221], ["Co", "2d", "1/3", "2/3", 0.921], ["Ge", "1a", 0, 0, 0], ["Ge", "1b", 0, 0, 0.5], ["Ge", "2d", "1/3", "2/3", 0.6816]]}}, "run_times": {"relaxation_and_ground_state": ["The learned potential PET-OMat, first guess at the structure, which DFT may not use (12 atoms): 6 s on 4 vCPUs (Intel Xeon).", "r²SCAN single point, 12 runs (spin-polarised): from 9 s (12 atoms, 72 k-points) to 3.7 min (24 atoms, 200 k-points, light settings) on 4 vCPUs, summing to 13 min.", "r²SCAN single point (24 atoms, 200 k-points, spin-polarised, light settings): 3 s on one H100 GPU.", "r²SCAN single point, 8 runs (spin-polarised): from 9 s (12 atoms, 576 k-points) to 32 s (24 atoms, 200 k-points, light settings) on 16 vCPUs (AMD EPYC), summing to 2.4 min.", "r²SCAN relaxation (12 atoms, 243 k-points, spin-polarised, 9 steps): 11 s on 16 vCPUs (AMD EPYC).", "r²SCAN relaxation (24 atoms, 162 k-points, spin-polarised, 6 steps): 4 s on one H100 GPU.", "r²SCAN single point, 11 runs (spin-polarised, light settings): from 35 s (12 atoms, 400 k-points) to 7.5 min (24 atoms, 200 k-points) on 16 vCPUs (AMD EPYC), summing to 26 min.", "r²SCAN single point, 6 runs (spin-polarised, light settings): from 39 s (12 atoms, 400 k-points) to 6.8 min (24 atoms, 200 k-points) on 4 vCPUs, summing to 17 min.", "r²SCAN single point, 4 runs (spin-polarised, light settings): from 30 s (12 atoms, 400 k-points) to 5.4 min (48 atoms, 144 k-points) on one H100 GPU, summing to 11 min.", "r²SCAN single point, 3 runs (24 atoms, 200 k-points, spin-polarised, light settings): 3.9 to 16 min each on 32 vCPUs, summing to 25 min.", "r²SCAN single point, with its SCF unconverged, 5 runs (spin-polarised, light settings): from 2.2 min (12 atoms, 400 k-points) to 17 min (24 atoms, 200 k-points) on 4 vCPUs, summing to 34 min.", "r²SCAN single point, with its SCF unconverged, 4 runs (spin-polarised, light settings): from 4.0 min (24 atoms, 200 k-points) to 8.4 min (48 atoms, 144 k-points) on 16 vCPUs (AMD EPYC), summing to 21 min.", "r²SCAN relaxation (24 atoms, 144 k-points, spin-polarised, 10 steps): 6.7 min on 16 vCPUs (AMD EPYC).", "r²SCAN single point with band energies (12 atoms, 576 k-points, bands at 206 k-points, spin-polarised): 4 s on one H100 GPU.", "Together these used 32 vCPU-hours and 11 min of an H100."]}}